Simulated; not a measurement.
{"formula": "WCrFeAl", "space_group": "F-43m", "property": "relaxed structure and formation energy", "method": {"name": "r²SCAN", "program": "dft", "known_error": "On magnetic metals in our tests, it missed measured formation enthalpies by 0.08 eV per atom and volumes by 2% on average. Its competing phases and elements may have used any of our builds. Put on one zero, their energies agreed within 0.13 meV per atom in nine of ten, but about one magnetic run in fifty ended in another state."}, "notes": ["A learned potential took the relaxation's first steps, and DFT finished it. No distortion of lower symmetry was looked for, except any that an order of spins or orbitals brings, so the crystal may be unstable against one.", "The values with spin–orbit coupling rest on a further run, with no atom moved and the spins started along c. All the others leave it out.", "The hull is built from a list of measured and predicted phases of these elements, in the same method. Most of those were relaxed by a learned potential and then loosely by DFT, which in a few left the potential's cell as it was.", "In our tests the cohesive energies of 22 transition metals missed by 0.4 eV per atom on average, and a compound carries its elements' errors in proportion.", "The states at the Fermi level are averaged over about 0.1 eV.", "Our list of phases has no other structure of this formula, so none was compared.", "r²SCAN puts the magnetic metals Cr, Fe and Co too low in energy beside many of their compounds, so one that has been made can seem unstable, most of all where that element is among its competing phases. In our tests, the formation energies of CoSb, Co₂P, Zr₂Co, HfCo₂, FeGe, FeSi and Cr₃Si lay about 0.1 to 0.2 eV per atom above measured ones, but those of Pt's alloys with Cr or Fe (CrPt₃, FePt, FePt₃ and Fe₃Pt) lay about as far below.", "r²SCAN can give a metal moments that are too large, or that the real one lacks, and can choose the wrong order."], "caution": "Some of these results are doubtful; see the notes after them.", "structure": {"cell": {"a": 5.928}, "sites": [["W", "4a", 0, 0, 0], ["Cr", "4c", 0.25, 0.25, 0.25], ["Fe", "4d", 0.75, 0.75, 0.75], ["Al", "4b", 0.5, 0.5, 0.5]], "relaxed_in": "r²SCAN", "before_relaxation": {"source": "a calculated one from the Open Quantum Materials Database", "space_group": "F-43m", "cell": {"a": 5.917}, "sites": [["W", "4a", 0, 0, 0], ["Cr", "4c", 0.25, 0.25, 0.25], ["Fe", "4d", 0.75, 0.75, 0.75], ["Al", "4b", 0.5, 0.5, 0.5]]}}, "values": {"formation_energy_eV_per_atom": 0.047, "energy_above_hull_meV_per_atom": 195, "cohesive_energy_eV_per_atom": 4.88, "band_gap_eV": 0.0, "states_at_fermi_level_per_eV_per_atom": 0.48, "unenhanced_sommerfeld_coefficient_mJ_per_K2_per_mol_of_atoms": 1.14, "density_g_per_cm3": 10.16, "volume_Å3_per_atom": 13.02, "magnetic_order": "ferrimagnetic", "kind_of_order_is_decided_in_this_method": true, "net_moment_μB_per_formula_unit": 1.1, "formation_energy_with_spin_orbit_eV_per_atom": 0.055, "band_gap_with_spin_orbit_eV": 0.0, "states_at_fermi_level_with_spin_orbit_per_eV_per_atom": 0.49, "dimensions_of_bonding": 3, "is_polar": false, "nearest_neighbours_Å": {"Cr–Al": 2.57, "W–Cr": 2.57, "W–Fe": 2.57}, "neighbours": {"W": "4 Cr at 2.57 Å, 4 Fe at 2.57 Å and 6 Al at 2.96 Å", "Cr": "4 Al at 2.57 Å, 4 W at 2.57 Å and 6 Fe at 2.96 Å", "Fe": "4 W at 2.57 Å, 4 Al at 2.57 Å and 6 Cr at 2.96 Å", "Al": "4 Cr at 2.57 Å, 4 Fe at 2.57 Å and 6 W at 2.96 Å"}, "lowest_mixture_of_other_formulas": [{"formula": "Fe2Al", "space_group": "P-3m1", "share_of_atoms": 0.375, "formation_energy_eV_per_atom": -0.227, "structure_is_from": "Alexandria"}, {"formula": "W", "share_of_atoms": 0.25}, {"formula": "Cr4Al", "space_group": "I4/m", "share_of_atoms": 0.208, "formation_energy_eV_per_atom": -0.113, "structure_is_from": "Alexandria"}, {"formula": "CrAl", "space_group": "Pm-3m", "share_of_atoms": 0.167, "formation_energy_eV_per_atom": -0.232, "structure_is_by_analogy": true}], "energy_above_that_mixture_meV_per_atom": 195}, "notes_on_the_results": {"notes": ["The formation energy is relative to bcc W, antiferromagnetic bcc Cr, ferromagnetic bcc Fe and fcc Al.", "In its magnetic order, a distortion strains the crystal by up to 0.8% and shifts atoms by up to 0.06 Å, which is averaged out in the structure that is given."]}, "run_times": {"relaxation_and_ground_state": ["The learned potential PET-OMat, first guess at the structure, which DFT may not use (4 atoms): 9 s on 4 vCPUs (AMD EPYC).", "r²SCAN single point, 4 runs (spin-polarised): from 15 s (4 atoms, 8×8×8 k-mesh, light settings) to 83 s (8 atoms, 432 k-points, light settings) on 4 vCPUs (Intel Xeon), summing to 3.0 min.", "r²SCAN relaxation, 3 runs (4 atoms, 9×9×9 k-mesh, spin-polarised): from 19 s (4 steps) to 26 s (5 steps) on 4 vCPUs (Intel Xeon), summing to 69 s.", "r²SCAN relaxation, 6 runs (spin-polarised): from 12 s (4 atoms, 16×16×16 k-mesh, 4 steps) to 85 s (16 atoms, 200 k-points, 7 steps) on 16 vCPUs, summing to 3.5 min.", "r²SCAN single point, 14 runs: from 6 s (4 atoms, 6×6×6 k-mesh, spin-polarised) to 1.9 min (16 atoms, 216 k-points, spin-polarised, light settings) on 4 vCPUs (Intel Xeon), summing to 7.1 min.", "r²SCAN single point, 3 runs (spin-polarised): from 28 s (8 atoms, 2,048 k-points) to 2.3 min (16 atoms, 1,024 k-points) on 16 vCPUs (Intel Xeon), summing to 3.4 min.", "r²SCAN single point with band energies (8 atoms, 2,048 k-points, bands at 207 k-points, spin-polarised): 53 s on 16 vCPUs (Intel Xeon).", "r²SCAN single point with density of states (8 atoms, 245 k-points, 1,960-point k-mesh for the density of states, spin-polarised): 22 s on 16 vCPUs (Intel Xeon).", "r²SCAN+SOC single point with density of states (8 atoms, 245 k-points, 1,960-point k-mesh for the density of states): 45 s on 16 vCPUs (Intel Xeon).", "Together these used 3.1 vCPU-hours."]}}